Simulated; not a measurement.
{"formula": "ScRu3Ga4", "space_group": "Pmma", "property": "optical response and colour of a metal", "method": {"name": "r²SCAN", "program": "dft", "known_error": "In our tests on 21 metals, its reflectance near 633 nm missed the measured one by 4 percentage points in the median, but by 19 to 28 in copper, TiN and AuAl₂, and in an earlier test by 38 in VN."}, "notes": ["The spectrum is that of independent particles, without local fields or spin–orbit coupling. The free electrons' damping isn't calculated, but taken as 0.1 eV. The transitions between bands are smeared by 0.1 eV, and their lifetimes, which would smooth peaks and dips, are left out.", "A reflectance is a flat surface's at normal incidence, and the colour is that of its mirror reflection in daylight. They and ε are means over polarisations. The film is free-standing and has that mean ε, and the sunlight is AM1.5G. The sphere is far smaller than the wavelength, and a value for a range is a mean over photon energy. The dip is the lowest clear local minimum from 390 to 750 nm, and its place is only rough.", "The lowest plasmon is taken as the first energy at which ε₁ rises through zero with an ε₂ under 2, or under 5 if that zero is sharp. The strongest peak of energy loss can lie far higher. Over 8 eV ε₁ often grazes zero, so the plasmon can be many eV wide, and another zero could have counted. Its energy hasn't been tested against measurement."], "structure": {"cell": {"a": 8.606, "b": 6.25, "c": 4.334}, "sites": [["Sc", "2a", 0, 0, 0], ["Ru", "2b", 0, 0.5, 0], ["Ru", "2e", 0.25, 0, 0.459], ["Ru", "2f", 0.25, 0.5, 0.504], ["Ga", "4h", 0, 0.275, 0.5], ["Ga", "4k", 0.25, 0.2765, 0.9982]], "relaxed_in": "r²SCAN", "starting_structure": "a calculated one from the Alexandria database"}, "values": {"unscreened_plasma_energy_of_free_electrons_eV": 4.09, "least_unscreened_plasma_energy_over_polarisations_eV": 3.46, "polarisation_of_plasmon_and_onset": "along a", "lowest_plasmon_eV": 18.85, "interband_onset_eV": null, "reflectance_percent": {"450 nm": 46, "550 nm": 53, "633 nm": 53, "650 nm": 53}, "permittivity_at_633_nm": {"ε1": 3.9, "ε2": 22}, "dip_in_reflectance": {"wavelength_nm": 400, "reflectance_percent": 39}, "interband_ε2": {"0.5 eV": 28, "0.75 eV": 31, "1 eV": 27, "1.25 eV": 21, "1.5 eV": 21, "2 eV": 22, "3 eV": 11, "5 eV": 11}, "colour_CIELAB": {"L*": 78, "a*": -2, "b*": 6, "C*": 6}, "sunlight_absorbed_by_an_opaque_piece_percent": 47, "daylight_through_a_10_nm_film_percent": 23, "width_of_hyperbolic_range_eV": 0.0, "absorption_of_a_small_sphere_in_water_um2_per_um3": {"400 to 700 nm": 16, "700 to 1350 nm": 5.4}, "mean_interband_ε2_from_800_to_2500_nm": 25}, "ground_state": {"method": "r²SCAN", "program": "dft", "energy_above_hull_meV_per_atom": 87, "magnetic_order": "none"}, "notes_on_the_results": {"notes": ["The free electrons' plasma energy is 4.09 eV (4.4 along a, 3.5 along b and 4.3 along c). The plasmon is given for light polarised along a, where the crystal conducts best. That polarisation's ε₁ first rises through zero at 1.28 eV, but with an ε₂ of 22 that is too damped to count as a plasmon. The lowest zero that is sharp, or has little loss, is the plasmon at 18.85 eV.", "For light polarised along a, the ε₂ of the transitions between bands is already over 1 at 0.3 eV, the lowest energy that is looked at, so no onset is given. A clear window, in which it stays under 1 just above the plasmon, is looked for only where the plasmon lies under 5 eV.", "The absorption of a small sphere of it in water has no strong, clear peak between 0.5 and 5 eV, but rises to 47 μm² per μm³ by 5 eV. The sphere's plasmon needs ε₁ near −3.5 and a small ε₂.", "From 4.12 eV to 5.59 eV, ε₁ is negative for one polarisation and positive for another, and that is the widest of several such stretches. But to count as hyperbolic it has to be larger in size than ε₂ in both, and no such range is 0.05 eV wide. Within that stretch it comes nearest at 4.83 eV, where ε is 1.9 + 12i along a, −2.1 + 11i along b and 2.2 + 12i along c."]}, "run_times": {"this_property": ["r²SCAN single point with independent-particle optics (16 atoms, 280 k-points, 140-point k-mesh for the optics, 226 bands, k·p interpolation between the k-points): 46 s on 16 vCPUs (AMD EPYC)."]}}